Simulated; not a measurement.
{"formula": "CeCu3Cr4O12", "space_group": "Im-3", "property": "band gap", "method": {"name": "HSE06, without phonons or spin–orbit coupling", "program": "dft", "known_error": "In our tests on 44 magnetic insulators of 3d metals, HSE06 missed the measured gap, mostly an edge of absorption, by 0.7 eV on average, and was usually too wide."}, "notes": ["HSE06 can hold up moments and open a false gap in a compound that is really a metal, as many with one d electron or a mixed valence are.", "The remaining notes are on the crystal's structure and ground state.", "r²SCAN binds monovalent Cu in oxides too weakly against divalent Cu and the metal, by about 0.1 eV for each Cu atom in our test against measurement. So it makes Cu₂O unstable against CuO and Cu, though the real one is stable.", "r²SCAN+U can choose the wrong magnetic order, or give one to a crystal that really has none."], "caution": "The crystal's structure or ground state is in some doubt; see the notes after the results.", "values": {"band_gap_eV": 0.71, "gap_type": "direct", "valence_top_at": "N", "conduction_bottom_at": "N", "least_direct_gap_eV": 0.71, "sizes_of_the_largest_moments_within_atomic_spheres_μB": {"Cr": 2.32, "Cu": 0.72}}, "structure": {"cell": {"a": 7.302}, "sites": [["Ce", "2a", 0, 0, 0], ["Cu", "6b", 0, 0.5, 0.5], ["Cr", "8c", 0.25, 0.25, 0.25], ["O", "24g", 0, 0.1713, 0.3033]], "relaxed_in": "r²SCAN+U (U = 1 eV on Ce and 1 eV on Cr)", "starting_structure": "a calculated one from the Open Quantum Materials Database"}, "ground_state": {"method": "r²SCAN+U", "program": "dft", "energy_above_hull_meV_per_atom": 1, "band_gap_eV": 0.0, "magnetic_order": "ferrimagnetic", "kind_of_order_is_decided_in_this_method": false}, "notes_on_the_results": {"notes": ["Both edges belong to the majority spin.", "The structure was relaxed as a metal's, since r²SCAN+U leaves it no gap.", "The remaining notes are on the crystal's structure and ground state.", "The magnetic order is undecided, since the lowest states are too close to rank with confidence.", "In its magnetic order, a distortion strains the crystal by up to 0.5% and shifts atoms by up to 0.03 Å, which is averaged out in the structure that is given.", "The crystal comes out as a metal with its U, which suits insulators: a U favours moments, and an order of charges or orbitals that would open a gap can be missed."]}, "run_times": {"this_property": ["HSE06 single point with band energies, 3 runs (20 atoms, 100 k-points, spin-polarised): from 12 min to 16 min (both of those: bands at 8 k-points) on 16 vCPUs (AMD EPYC), summing to 41 min.", "PBEsol+U single point, 6 runs (20 atoms, 16 k-points, spin-polarised): 18 to 21 s each on 4 vCPUs (AMD EPYC), summing to 2.0 min.", "PBEsol+U search for the lowest filling of the orbitals (20 atoms, 16 k-points, spin-polarised, light settings): 2.1 min on 4 vCPUs (AMD EPYC).", "Together these used 11 vCPU-hours."]}}